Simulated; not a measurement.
{"formula": "ZrCl2", "space_group": "R3m", "property": "Seebeck coefficient against doping and temperature", "of": {"carriers": "holes"}, "method": {"name": "Boltzmann equation at a constant relaxation time, on HSE06's bands with spin–orbit coupling, as our own script fitted them to its levels and r²SCAN's", "program": "The DFT code and BoltzTraP2 26.3.1", "known_error": "In our tests on 16 doped crystals with gaps under 1 eV in r²SCAN, it missed 66 measured coefficients by 20 μV/K in the median, and nine in ten by under 70."}, "notes": ["BoltzTraP2 interpolated the bands from 460 k-points that symmetry leaves distinct, and misses further points near the edges by about 1 meV.", "Each mass is that of one parabolic band with as many holes and the same conductivity or Seebeck coefficient.", "While one sign of carrier conducts, the coefficient depends on how the relaxation time changes with energy, and not on its length. The second set of values has scattering in proportion to the density of states, which in doped crystals missed measurements by more, nearly always falling short, and sometimes had the wrong sign.", "The highest power factor is sought among the dopings of 10¹⁷ to 10²¹ per cm³ that give the coefficient the carriers' own sign, and leave the Fermi level within 0.5 eV of the gap.", "Doping only moves the Fermi level in the static crystal's bands, which is crude at 10²¹ per cm³. Phonon drag and polarons are left out, and whether the crystal can be so doped or so heated isn't calculated."], "caution": "Some of these results are doubtful; see the notes after them.", "values": {"net_doping_per_cm3": [1e+18, 1e+19, 1e+20, 1e+21], "seebeck_coefficient_microvolt_per_K": {"300 K": [570, 373, 184, 39], "600 K": [648, 450, 254, 78], "900 K": [683, 492, 295, 111]}, "seebeck_coefficient_with_scattering_by_density_of_states_microvolt_per_K": {"300 K": [529, 331, 147, 28], "600 K": [614, 417, 224, 53], "900 K": [653, 458, 262, 74]}, "seebeck_coefficient_by_axis_microvolt_per_K": {"a": {"300 K": [570, 373, 184, 39], "600 K": [648, 449, 253, 77], "900 K": [684, 491, 294, 110]}, "c": {"300 K": [565, 368, 180, 80], "600 K": [720, 524, 339, 269], "900 K": [384, 669, 482, 291]}}, "conductivity_over_relaxation_time_1e18_per_ohm_m_s": {"300 K": [0.044, 0.44, 4.4, 37], "600 K": [0.041, 0.41, 4.1, 36], "900 K": [0.039, 0.38, 3.8, 34]}, "conductivity_over_relaxation_time_by_axis_1e18_per_ohm_m_s": {"a": {"300 K": [0.067, 0.66, 6.5, 56], "600 K": [0.062, 0.62, 6.1, 53], "900 K": [0.058, 0.57, 5.7, 50]}, "c": {"300 K": [0.00021, 0.0021, 0.02, 0.17], "600 K": [0.00022, 0.0022, 0.022, 0.39], "900 K": [0.00051, 0.0039, 0.041, 0.77]}}, "undoped_seebeck_coefficient_microvolt_per_K": {"900 K": 142}, "undoped_seebeck_coefficient_with_scattering_by_density_of_states_microvolt_per_K": {"900 K": 422}, "undoped_seebeck_coefficient_by_axis_microvolt_per_K": {"a": {"900 K": 300}, "c": {"900 K": -943}}, "undoped_conductivity_over_relaxation_time_1e18_per_ohm_m_s": {"900 K": 0.0046}, "undoped_conductivity_over_relaxation_time_by_axis_1e18_per_ohm_m_s": {"a": {"900 K": 0.006}, "c": {"900 K": 0.0018}}, "undoped_carriers_of_each_sign_per_cm3": {"900 K": 7e+16}, "fermi_level_below_the_valence_band_top_eV": {"300 K": [-0.11, -0.05, 0.02, 0.19], "600 K": [-0.27, -0.15, -0.03, 0.19], "900 K": [-0.45, -0.28, -0.09, 0.17]}, "conductivity_mass_in_electron_masses": {"300 K": [0.63, 0.63, 0.65, 0.75], "600 K": [0.68, 0.68, 0.69, 0.79], "900 K": [0.73, 0.73, 0.74, 0.84]}, "seebeck_mass_in_electron_masses": {"300 K": [1.8, 1.8, 1.8, 1.3], "600 K": [1.7, 1.6, 1.6, 1.3], "900 K": [1.5, 1.5, 1.5, 1.4]}, "highest_power_factor_over_relaxation_time_1e10_W_per_m_K2_s": {"300 K": 15, "600 K": 32, "900 K": 47}, "doping_at_that_power_factor_per_cm3": {"300 K": 2e+20, "600 K": 3e+20, "900 K": 5e+20}, "seebeck_coefficient_at_that_power_factor_microvolt_per_K": {"300 K": 147, "600 K": 166, "900 K": 168}, "gap_of_these_bands_eV": 1.36}, "structure": {"cell": {"a": 3.389, "c": 19.378}, "sites": [["Zr", "3a", 0, 0, 0], ["Cl", "3a", 0, 0, 0.245], ["Cl", "3a", 0, 0, 0.4217]], "relaxed_in": "r²SCAN+rVV10", "starting_structure": "a measured one from the Crystallography Open Database"}, "ground_state": {"method": "r²SCAN+rVV10", "program": "dft", "energy_above_hull_meV_per_atom": 0, "magnetic_order": "none"}, "notes_on_the_results": {"notes": ["The bands are r²SCAN's, corrected by a fit to HSE06's own levels at 64 k-points. Near the edges the fit misses a point that is left out of it by about 1 meV, on average.", "The bands have a gap of 1.36 eV, against a gap of 0.99 eV in r²SCAN with spin–orbit coupling.", "Within 0.3 eV of their top, the valence bands have maxima at a point near k = (0.33, 0.34, 0.33) (2 valleys, in one spin–orbit branch), at a point near k = (0.33, 0.34, 0.15) (2 valleys, in one spin–orbit branch, 0.05 eV lower) and at the zone-boundary point k = (0, 0, 1.5) (one valley, 0.30 eV lower). Here k is in the reciprocal axes of the conventional cell. Valleys with a barrier of under 15 meV between them count as one. Where the coupling parts the spins, a valley that is named for a point may lie beside it.", "The undoped values hang on the gap, and the coefficient above all on the assumption that electrons and holes have the same relaxation time. At 900 K they hold only for a perfect crystal, since a real one's defects can outnumber so few carriers. At 300 and 600 K the gap is too wide for the sums to give them.", "The values without an axis are for grains of all orientations side by side. It can conduct under 5% as well along c as it does at best, so the coefficient there is of little use, and a few carriers of the other sign can set it.", "The remaining notes are on the crystal's structure and ground state.", "Learned potentials relaxed some other structures of this formula and put them higher, and DFT didn't calculate them, so one may still be lower.", "At its size, the gap in r²SCAN+rVV10 is typically 20 to 40% too narrow, by our tests, and can be under half the real one."]}, "run_times": {"this_property": ["r²SCAN single point, 2 runs (3 atoms): 4 s (196 k-points) and 6 s (722 k-points) on 4 vCPUs (AMD EPYC).", "r²SCAN single point with band energies, 3 runs (3 atoms, 196 k-points): from 5 s (bands at 40 k-points) to 6 s (bands at 100 k-points) on 4 vCPUs (AMD EPYC), summing to 16 s.", "r²SCAN+SOC single point with band energies, 3 runs (3 atoms, 196 k-points): from 8 s (bands at 16 k-points) to 12 s (bands at 80 k-points) on 4 vCPUs (Intel Xeon), summing to 31 s.", "r²SCAN+SOC single point with band energies, 2 runs (3 atoms, 196 k-points): 11 s (bands at 204 k-points) and 11 s (bands at 194 k-points) on 16 vCPUs (AMD EPYC).", "Gaussian-process model of a hybrid's correction to the bands, 3 runs: 1 to 2 s each on 4 vCPUs (AMD EPYC), summing to 4 s.", "HSE06+SOC single point with band energies, 2 runs (3 atoms, 108 k-points, light settings): 38 s (bands at 20 k-points) and 46 s (bands at 28 k-points) on 16 vCPUs (AMD EPYC).", "BoltzTraP2, band interpolation and Boltzmann transport (3 atoms, 6 bands, 460 irreducible k-points): 8 s on 4 vCPUs (AMD EPYC).", "BoltzTraP2, band interpolation and search for valleys (3 atoms, 6 bands, 460 irreducible k-points): 6 s on 4 vCPUs (AMD EPYC).", "Together these used 33 vCPU-minutes."]}}